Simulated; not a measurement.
{"formula": "UAm3O7", "space_group": "Cmcm", "property": "orbital make-up of the electronic states", "method": {"name": "r²SCAN+U (U = 1 eV on uranium), with Löwdin's projections of the states", "program": "dft", "known_error": "We haven't tested it with a U on an f shell, and without a U another choice of orbitals often changes a share by 10 to 60% of itself, and typically moves a centre by 0.1 eV, or by 0.3 for an early metal's d and 0.7 for a metal's p."}, "notes": ["The DFT code projects the states on free atoms' orbitals, made orthogonal by Löwdin's method, and our own script averages over energy, so counts and shares are approximate.", "A shell's centre is the mean energy of the middle 80% of its filled states, over all its element's atoms, and its marks are the means around their 10% and 90% points. Its count includes its share of the bonds, so a formally empty shell has one too.", "What a shell has below the lowest energy that is counted, as in the 2s bands of N, O and F, is left out, so its count can be short.", "Energies are from the valence-band top, and states are counted down to −12 eV. A shell may have gaps between its marks, so its centre is a mean and needn't be a level. Weight in a distant band can pull a mark far out, and the centre too.", "The U lowers the filled states of the shell that it acts on and raises the empty ones, so these figures depend on its size.", "In reality the 5f states of U and Am are much changed by spin–orbit coupling and by correlation, which are left out, so their figures are only a rough guide.", "The shares of the highest filled and the lowest empty state are means over any states that are degenerate with them. Those within 0.3 eV can differ, since a flatter band nearby can outweigh that state.", "The rest of the states lies in shells that aren't named, such as most elements' outer s, or in no orbital, as between the atoms. Most metals' empty p shells aren't projected on, so their neighbours' counts and shares take in part of that weight.", "The d shells of U and Am are wide enough to take in part of the neighbours' states, so their weight in the filled states can be too high.", "The remaining notes are on the crystal's structure and ground state.", "Nearly all the compounds of Am from which the hull is built are copies of like elements' compounds, so a missing competing phase is likelier than usual.", "A partly filled 5f shell has several states in r²SCAN, and a calculation can end in one that is up to 0.1 eV per atom above the lowest, with another gap and another ranking of the magnetic orders. In our tests against measurement, r²SCAN bound trivalent americium too weakly, by about 0.8 eV for each Am atom, and tetravalent by 0.4. So it can make americium divalent where it really isn't.", "The ground state's moments on uranium and americium are the spins alone, without the orbital moments that spin–orbit coupling brings. The real moments on uranium and americium, and their order, may be quite different, or they may vanish.", "r²SCAN puts the filled 5f levels of americium too high and the empty ones too low, so the real gap may be much wider than r²SCAN's, as it was by 1.5 to 2 eV in our tests of three dioxides.", "r²SCAN+U can choose the wrong magnetic order, or give one to a crystal that really has none."], "caution": "The crystal's structure or ground state is in some doubt; see the notes after the results.", "values": {"filled_shells": {"U 6d": {"electrons_per_atom": 1.6, "centre_eV": -5.6, "lower_mark_eV": -6.5, "upper_mark_eV": -4.1}, "U 5f": {"electrons_per_atom": 2.6, "centre_eV": -2.85, "lower_mark_eV": -5.1, "upper_mark_eV": -1.1}, "Am 6d": {"electrons_per_atom": 1.1, "centre_eV": -4.79, "lower_mark_eV": -6.0, "upper_mark_eV": -3.2}, "Am 5f": {"electrons_per_atom": 6.2, "centre_eV": -1.07, "lower_mark_eV": -2.8, "upper_mark_eV": -0.4}, "O 2p": {"electrons_per_atom": 4.7, "centre_eV": -4.4, "lower_mark_eV": -5.9, "upper_mark_eV": -3.1}}, "shares_within_0.3_eV_of_the_valence_band_top_percent": {"Am 5f": 82, "O 2p": 13, "U 5f": 2, "Am 6d": 1, "the rest": 2}, "shares_within_0.3_eV_of_the_conduction_band_bottom_percent": {"Am 5f": 81, "O 2p": 10, "Am 6d": 3, "U 5f": 3, "U 6d": 1, "the rest": 3}, "shares_of_the_highest_filled_state_percent": {"Am 5f": 78, "O 2p": 18, "U 5f": 2, "Am 6d": 1, "the rest": 2}, "shares_of_the_lowest_empty_state_percent": {"Am 5f": 82, "U 5f": 6, "O 2p": 6, "Am 6d": 3, "the rest": 3}, "other_spins_edge_below_the_valence_band_top_eV": 2.68, "other_spins_edge_above_the_conduction_band_bottom_eV": 1.15, "top_and_bottom_have_opposite_spins": false}, "structure": {"cell": {"a": 7.603, "b": 11.005, "c": 7.95}, "sites": [["U", "4a", 0, 0, 0], ["Am", "4b", 0, 0.5, 0], ["Am", "8g", 0.2358, 0.2371, 0.25], ["O", "4c", 0, 0.0858, 0.25], ["O", "4c", 0, 0.3642, 0.25], ["O", "4c", 0, 0.6295, 0.25], ["O", "16h", 0.2124, 0.1237, 0.5288]], "relaxed_in": "r²SCAN+U (U = 1 eV on uranium)", "starting_structure": "a guess, made by putting other elements into another crystal's structure, with its cell estimated from like compounds, by learned potentials and a fit to DFT's volumes"}, "ground_state": {"method": "r²SCAN+U", "program": "dft", "energy_above_hull_meV_per_atom": 3, "magnetic_order": "ferromagnetic"}, "notes_on_the_results": {"notes": ["The remaining notes are on the crystal's structure and ground state.", "One compound that might be among its lowest competing phases, U₉AmO₂₀ (structure by analogy, space group P-1, with 30 atoms in its primitive cell), went uncalculated, so the energy above the hull may be too low.", "The electrons with a U may settle in several states, and this is the lowest that a search found in this cell."]}, "run_times": {"this_property": ["r²SCAN+U single point with density of states (22 atoms, 100 k-points, 567-point k-mesh for the density of states, spin-polarised): 2.2 min on 16 vCPUs (Intel Xeon)."]}}